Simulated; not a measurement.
{"formula": "Rb2KIrH6", "space_group": "Fm-3m", "property": "effective masses", "method": {"name": "r²SCAN without spin–orbit coupling or phonons, as the bare bands' conductivity masses, averaged over each edge's carriers at 300 K", "program": "The DFT code and BoltzTraP2 26.3.1"}, "notes": ["The distance to the next band is the least at one k-point, among the states within 0.1 eV of the edge.", "Spin–orbit coupling on its heavy atoms can change the masses markedly.", "Spin–orbit coupling splits a degenerate valence top, and in our tests on nine cubic crystals made the holes' density-of-states mass 1.8 times lighter.", "Values are capped at 50 mₑ. A heavier mass is only rough, and the interpolation's noise can make it far too light.", "The remaining notes are on the crystal's structure and ground state.", "The gap in r²SCAN is typically 20 to 30% too narrow, by our tests.", "With spin–orbit coupling a gap in r²SCAN is usually too narrow, so it needn't be nearer the real one than the gap without."], "caution": "Some of these results are doubtful; see the notes after them.", "structure": {"cell": {"a": 8.547}, "sites": [["Rb", "8c", 0.25, 0.25, 0.25], ["K", "4a", 0, 0, 0], ["Ir", "4b", 0.5, 0.5, 0.5], ["H", "24e", 0.3036, 0, 0]], "relaxed_in": "r²SCAN", "starting_structure": "a calculated one from the Alexandria database"}, "values": {"electron_mass_mₑ": 0.63, "electron_density_of_states_mass_mₑ": 1.3, "effective_density_of_conduction_states_at_300_K_per_cm3": 3.9e+19, "conduction_bottom_at": "X", "distance_to_the_next_conduction_band_eV": 1.22, "hole_mass_mₑ": "over 50", "hole_density_of_states_mass_mₑ": "over 50", "valence_top_at": "Γ", "distance_to_the_next_valence_band_eV": 0.0}, "ground_state": {"method": "r²SCAN", "program": "dft", "energy_above_hull_meV_per_atom": 0, "magnetic_order": "none"}, "notes_on_the_results": {"notes": ["Holes, whose edge lies at Γ: 72 mₑ in all directions. Their density-of-states mass, with all bands and valleys, is 69 mₑ. Three bands meet at the edge, to within 5 meV."], "on_the_method": {"known_error": "We have no test on bands as narrow as its holes', whose masses depend strongly on the functional, and whose real carriers often hop as small polarons."}}, "run_times": {"this_property": ["r²SCAN single point with band energies, 4 runs (10 atoms, 4×4×4 k-mesh): from 3 s (bands at 20 k-points) to 7 s (bands at 101 k-points) on 4 vCPUs (AMD EPYC), summing to 18 s.", "r²SCAN single point with band energies, 2 runs (10 atoms, 4×4×4 k-mesh, bands at 320 k-points): 6 to 7 s each on 16 vCPUs (AMD EPYC).", "BoltzTraP2, band interpolation and Boltzmann transport (10 atoms, 4 bands, 190 irreducible k-points): 9 s on 4 vCPUs (Intel Xeon).", "Together these used 5.3 vCPU-minutes."]}}